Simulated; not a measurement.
{"formula": "RbSrZnF6", "space_group": "Imma", "property": "refractive index and optical absorption", "method": {"name": "r²SCAN by independent particles, moved to HSE06's gap, without excitons, local fields, phonons or spin–orbit coupling", "program": "dft", "known_error": "We have no test on magnets, and in our tests on 54 other crystals with direct gaps over 1.2 eV, it missed the refractive index measured below the gap by 3% on average."}, "notes": ["The onsets share the error of HSE06's gap. We have no test on such magnets, and in our tests on 44 magnetic insulators of 3d metals HSE06 missed the measured gap by 0.7 eV on average.", "Coordinates of k are in the reciprocal axes of the conventional cell.", "The remaining notes are on the crystal's structure and ground state.", "r²SCAN can choose the wrong magnetic order, or give one to a crystal that really has none."], "caution": "Some of these results are doubtful; see the notes after them.", "structure": {"cell": {"a": 7.675, "b": 7.781, "c": 9.874}, "sites": [["Rb", "4e", 0, 0.25, 0.5918], ["Sr", "4a", 0, 0, 0], ["Zn", "4c", 0.25, 0.25, 0.25], ["F", "4e", 0, 0.25, 0.1723], ["F", "4e", 0, 0.25, 0.8665], ["F", "16j", 0.2099, 0.0794, 0.3804]], "relaxed_in": "r²SCAN", "starting_structure": "a calculated one from the Alexandria database"}, "values": {"refractive_index_at_long_wavelengths": 1.7, "electronic_permittivity": 2.88, "refractive_index_at_589_nm": 1.99, "refractive_index_at_589_nm_by_polarisation": {"along a": 1.48, "along b": 2.16, "along c": 2.24}, "birefringence_at_long_wavelengths": 0.409, "birefringence_at_589_nm": 0.764, "abbe_number": null, "onset_of_direct_absorption_at_1_per_μm_eV": 1.98, "onset_above_band_gap_eV": 0.07, "onset_of_direct_absorption_at_10_per_μm_eV": 2.37, "direct_absorption_at_589_nm_per_μm": 4.4, "efficiency_of_an_ideal_solar_cell_0.5_μm_thick_by_direct_absorption_percent": 22.1}, "ground_state": {"method": "r²SCAN", "program": "dft", "energy_above_hull_meV_per_atom": 25, "magnetic_order": "antiferromagnetic"}, "notes_on_the_results": {"notes": ["Every transition is moved up by 1.38 eV, which makes the least direct gap 1.98 eV, as in HSE06. The band gap in HSE06 is 1.91 eV, and without phonons nothing is absorbed between the two.", "The transition across r²SCAN's least direct gap, at a point near k = (0, 0, 0.37), is weak: its Kane energy 2|p|²/m is 0.01 eV, as a mean over polarisations (0.00 along a, 0.03 along b and 0.00 along c). No transition at that point up to 3.0 eV higher has a mean Kane energy of 1 eV.", "The polarisations' onsets lie close together: their spread, from where one reaches 1 per μm to where all do, is 0.06 eV.", "Up to 9 eV, the mean ε₂, smoothed by 0.1 eV, has peaks of 4.4 at 2.5 eV, 2.3 at 3.1 eV, 3.4 at 4.5 eV and 0.24 at 5.2 eV.", "Light of 589 nm lies above the direct gap, so the index there is the real part of a complex one, which we haven't tested and which can change fast with the wavelength. The mean index doesn't rise from 656 nm to 486, where it is 2.00 and 0.92, so it has no Abbe number.", "Sunlight (AM1.5G) offers 16.7 mA/cm² above the band gap of 1.91 eV, of which a film 500 nm thick on a mirror, with no reflection at its front, absorbs 14.9 by direct transitions. With only the radiative loss of a perfect absorber with that gap, a film's efficiency would be 22.1%. That is as uncertain as the absorption near the edge.", "The shift exceeds the gap that it corrects, so the strength of the absorption near the edge is uncertain. Where that absorption is strong, the index is uncertain too, even at long wavelengths. In a magnet one shift for all transitions is crude, and those within an ion's own shell, which colour many such crystals, are missing.", "The remaining notes are on the crystal's structure and ground state.", "Where a spin is spread over several atoms, as here, the gap in r²SCAN was typically about half of HSE06's in our tests."]}, "run_times": {"this_property": ["HSE06 single point with band energies (18 atoms, 3×3×3 k-mesh, bands at 6 k-points, spin-polarised): 31 s on 16 vCPUs (Intel Xeon).", "r²SCAN single point with independent-particle optics (18 atoms, 5×5×5 k-mesh, 144 bands, k·p interpolation between the k-points, spin-polarised): 77 s on 16 vCPUs (Intel Xeon).", "r²SCAN single point with independent-particle optics (18 atoms, 5×5×5 k-mesh, 1 k-point for the optics, 35 empty bands, spin-polarised): 33 s on 16 vCPUs (Intel Xeon).", "Together these used 38 vCPU-minutes."]}}